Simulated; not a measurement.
{"formula": "GdInO3", "space_group": "P6_3cm", "property": "infrared spectrum", "method": {"name": "PBEsol, from the harmonic vibrations at Γ and the Born charges", "program": "dft", "known_error": "In our tests of r²SCAN on 200 measured infrared and Raman lines of 41 crystals, half of the frequencies were within 1.6% and nine in ten within 7%, soft ones worst, but no intensity was compared with a measurement; none of those tests was in PBEsol."}, "notes": ["By symmetry, the optical modes are 15E2, seen in Raman spectra alone; 9A1 + 14E1, seen in both Raman and infrared spectra; and 5A2 + 5B1 + 10B2, seen in neither.", "The lines are at their harmonic, transverse frequencies. Stability away from Γ wasn't calculated. Only some are described one by one, mostly the strongest. Intensities are areas, averaged over directions and for a mole of the formula as it's written. A relative one has the largest as 100, and is null where symmetry forbids the line. Brackets give the direction of the field that is absorbed. Only the main shares of the kinetic energy are given. A line with no motion named may still stretch bonds.", "The remaining notes are on the crystal's structure and ground state.", "The gap of an oxide of Zn, Cd, In or tetravalent Sn in r²SCAN is often half the real one.", "r²SCAN can choose the wrong magnetic order, or give one to a crystal that really has none."], "caution": "The crystal's structure or ground state is in some doubt; see the notes after the results.", "structure": {"cell": {"a": 6.358, "c": 12.344}, "sites": [["Gd", "2a", 0, 0, 0], ["Gd", "4b", "1/3", "2/3", 0.0364], ["In", "6c", 0.3336, 0, 0.2709], ["O", "2a", 0, 0, 0.3], ["O", "4b", "1/3", "2/3", 0.2453], ["O", "6c", 0.3065, 0, 0.1011], ["O", "6c", 0.3609, 0, 0.4392]], "relaxed_in": "r²SCAN", "starting_structure": "a measured one from the Crystallography Open Database"}, "values": {"infrared_active_lines": 23, "strongest_line_cm-1": 268, "its_intensity_km_per_mol": 1717, "total_intensity_km_per_mol": 3539, "highest_polar_longitudinal_frequency_cm-1": 614, "lines": [{"frequency_cm-1": 61, "symmetry": "E2", "relative_intensity": null, "raman_active": true, "kinetic_energy": "Gd 81%"}, {"frequency_cm-1": 190, "symmetry": "A1 (∥ c)", "relative_intensity": 7, "raman_active": true, "kinetic_energy": "In 38%, Gd 36%, O 26%"}, {"frequency_cm-1": 200, "symmetry": "A1 (∥ c)", "relative_intensity": 4, "raman_active": true, "kinetic_energy": "In 79%, O 16%"}, {"frequency_cm-1": 268, "symmetry": "E1 (⊥ c)", "relative_intensity": 100, "raman_active": true, "kinetic_energy": "O 88%"}, {"frequency_cm-1": 308, "symmetry": "A1 (∥ c)", "relative_intensity": 24, "raman_active": true, "kinetic_energy": "O 69%, In 29%"}, {"frequency_cm-1": 359, "symmetry": "E1 (⊥ c)", "relative_intensity": 6, "raman_active": true, "kinetic_energy": "O 98%"}, {"frequency_cm-1": 429, "symmetry": "A1 (∥ c)", "relative_intensity": 9, "raman_active": true, "kinetic_energy": "O 97%"}, {"frequency_cm-1": 458, "symmetry": "E1 (⊥ c)", "relative_intensity": 27, "raman_active": true, "kinetic_energy": "O 92%", "motion": "stretches In–O"}, {"frequency_cm-1": 525, "symmetry": "A1 (∥ c)", "relative_intensity": 21, "raman_active": true, "kinetic_energy": "O 95%", "motion": "stretches In–O"}, {"frequency_cm-1": 615, "symmetry": "B2", "relative_intensity": null, "raman_active": false, "kinetic_energy": "O 90%", "motion": "stretches In–O"}], "all_absorbing_lines_cm-1": [93, 115, 133, 136, 161, 190, 194, 200, 231, 268, 306, 308, 344, 357, 359, 394, 429, 458, 491, 524, 525, 567, 580], "their_relative_intensities": [0, 0, 0, 0, 0, 7, 0, 4, 0, 100, 0, 24, 1, 3, 6, 1, 9, 27, 2, 0, 21, 0, 0]}, "ground_state": {"method": "r²SCAN", "program": "dft", "energy_above_hull_meV_per_atom": 0, "magnetic_order": "ferrimagnetic", "kind_of_order_is_decided_in_this_method": false}, "notes_on_the_results": {"notes": ["Perturbation theory here doesn't take r²SCAN with spin, so the crystal was relaxed again in PBEsol. These results are for that crystal, and the structure that is given is the one from which it began. The new cell is 1.2% smaller, and its gap on the k-mesh is 1.82 eV.", "The Born charges, as means over directions and each element's atoms, are 3.90 for Gd, 3.11 for In and −2.33 for O.", "The remaining notes are on the crystal's structure and ground state.", "Learned potentials relaxed some other structures of this formula and put them higher, and DFT didn't calculate them, so one may still be lower.", "The magnetic order is undecided, since the lowest states are too close to rank with confidence.", "The gap depends on the order: in r²SCAN and on the same k-points, another state, with opposed spins and no net moment, has a gap that is 0.11 eV wider."]}, "run_times": {"this_property": ["PBEsol single point, 2 runs (30 atoms, spin-polarised): 52 s (32 k-points) and 96 s (108 k-points) on 4 vCPUs (AMD EPYC).", "PBEsol relaxation (30 atoms, 32 k-points, spin-polarised, 7 steps): 2.6 min on 16 vCPUs (Intel Xeon).", "PBEsol single point with band energies, 2 runs (30 atoms, 108 k-points, spin-polarised): 56 s (bands at 40 k-points) and 76 s (bands at 18 k-points) on 16 vCPUs.", "PBEsol DFPT Γ-point phonons, permittivity and Born charges with their ground state (30 atoms, 75 k-points, 144-point k-mesh for the field's response in a reduced basis, spin-polarised): 23 min on 32 vCPUs (Intel Xeon).", "Together these used 14 vCPU-hours."]}}